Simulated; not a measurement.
{"formula": "PbZnF6", "space_group": "R-3", "property": "spin–orbit splittings at the band edges", "method": {"name": "r²SCAN with spin–orbit coupling", "program": "dft", "known_error": "In our tests on 11 semiconductors with no atom heavier than tellurium, r²SCAN's split-off energies were typically 5% under the measured ones (in Carrier and Wei, arXiv:cond-mat/0403409), while its gaps are usually too narrow, and its spin splittings have had only one test against measurement (Sakano et al., arXiv:1205.3005)."}, "notes": ["The bands, and so the gap, were made self-consistent with spin–orbit coupling, with no atom moved.", "The crystal has an inversion, which with time reversal keeps every level twofold, so no band's spins are split.", "The remaining notes are on the crystal's structure and ground state.", "The gap of a halide in r²SCAN is typically 25 to 35% too narrow, by our tests."], "values": {"r²SCAN_gap_without_the_coupling_eV": 2.55, "r²SCAN_gap_with_the_coupling_eV": 2.56, "valence_top_at": "Γ", "conduction_bottom_at": "Γ", "valence_spin_splitting_meV": 0, "valence_spin_splitting_coefficient_α_eV_Å": 0, "conduction_spin_splitting_meV": 0, "conduction_spin_splitting_coefficient_α_eV_Å": 0}, "structure": {"cell": {"a": 5.173, "c": 14.321}, "sites": [["Pb", "3a", 0, 0, 0], ["Zn", "3b", 0, 0, 0.5], ["F", "18f", 0.0073, 0.3621, 0.2488]], "relaxed_in": "r²SCAN", "starting_structure": "a measured one from the Crystallography Open Database"}, "ground_state": {"method": "r²SCAN", "program": "dft", "energy_above_hull_meV_per_atom": 0, "magnetic_order": "none"}, "notes_on_the_results": {"notes": ["Without the coupling, neither edge is a threefold level that lies clear of the other bands, so no split-off energy is given."]}, "run_times": {"this_property": ["r²SCAN+SOC single point with band energies (8 atoms, 98 k-points, with a search for the band edges over many further k-points): 4 s on 16 vCPUs (AMD EPYC)."]}}